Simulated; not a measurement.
{"formula": "NaPO3NH3", "space_group": "P6_3", "property": "point defect", "of": {"defect": "Na vacancy"}, "method": {"name": "HSE06 supercell at one k-point, with the atoms held where r²SCAN left them after a search in PBEsol, and corrected for its size", "program": "VASP 6.6.1, with our DFT code for the band gap and the permittivities, and pydefect 0.10.1 for the correction", "known_error": "This sort of defect wasn't checked systematically, but donors' levels deeper than 0.1 eV were 0.3 eV from measured ones on average, and anion vacancies' 0.5 eV; it binds localised holes less deeply than our study in r²SCAN, by up to 2 eV in the widest gaps."}, "notes": ["Charges from +1 to −1 were calculated, in a supercell of 108 atoms whose images lie 9.9 Å apart. There, at one mean-value k-point, away from Γ, VASP relaxed six defect structures with PBEsol, and then, with r²SCAN, the best at each charge that the defect held. A relaxation stops, often at its first step in the second functional, once it is predicted to gain under 4 meV more in the first or 8 meV in the second, and that gain is counted. One that runs out of steps may have up to 50 meV left. The size correction (after Kumagai and Oba) uses a static permittivity of 4.4 to 5.6 by axis.", "The remaining notes are on the crystal's structure and ground state.", "The gap in r²SCAN is typically 20 to 30% too narrow, by our tests."], "caution": "Some of these results are doubtful; see the notes after them.", "values": {"host_band_gap_eV": 7.06, "stable_charges": [0, -1], "further_charges_may_be_stable": true, "transition_levels": [{"charges": "0/-1", "above_valence_band_eV": 0.62, "below_conduction_band_eV": 6.44}]}, "structure": {"cell": {"a": 5.743, "c": 5.995}, "sites": [["Na", "2a", 0, 0, 0], ["P", "2b", "1/3", "2/3", 0.1901], ["O", "6c", 0.1495, 0.3739, 0.2485], ["N", "2b", "1/3", "2/3", 0.8923], ["H", "6c", 0.1549, 0.6473, 0.8314]], "relaxed_in": "r²SCAN", "starting_structure": "a calculated one from the Materials Project"}, "ground_state": {"method": "r²SCAN", "program": "our DFT code", "energy_above_hull_meV_per_atom": 0, "magnetic_order": "none"}, "notes_on_the_results": {"notes": ["VASP then ran HSE06 on two of the defect's structures and on the perfect cell, with the atoms held. Those are the states that were stable in r²SCAN or might become so, and the hybrid hasn't tested any other charge. The valence-band top is the perfect cell's highest level, moved by r²SCAN's step from its k-point to the true top, and the gap of 7.1 eV is HSE06's by our DFT code.", "As the Fermi level rises through the gap, the defect's charge goes from 0 to −1. (0/−1) lies 0.62 eV above the valence-band top and 6.44 eV below the conduction-band bottom. No positive state was found to be stable in the gap (but no starting structure put a second hole into the first one's distortion).", "Counting from the valence-band top, the study from r²SCAN's energies, in the same gap, has (0/−1) at 1.85 eV. That study's energy at a charge of 0 isn't plain r²SCAN's, whose self-interaction tends to spread a carrier. The trapped hole's energy is taken from its orbital, as calculated in the same structure without that carrier.", "At a charge of −1, its 6 nearest O (at first 2.40 Å away) move about 0.15 Å outwards, and its 3 nearest H (at first 2.78 Å away) move about 0.15 Å inwards. At a charge of 0, with one unpaired electron and 88% of the atoms' spin on two O, its 6 nearest O (at first 2.40 Å away) move about 0.15 Å outwards, and its 3 nearest H (at first 2.78 Å away) move about 0.15 Å inwards.", "With self-interaction taken out, the study in r²SCAN traps a hole 1.85 eV from the valence-band top, at a charge of 0. Methods can differ by half an eV or more on such a carrier, even on one structure.", "HSE06 often makes so wide a gap too narrow, by a few tenths of an eV or, in the widest, by over 2 eV, so levels may lie further from one edge or both than is given, and one just inside the true gap may be missed."]}, "run_times": {"this_property": ["Our DFT code, r²SCAN single point (18 atoms, 4×4×4 k-mesh): 7 s on 4 vCPUs (AMD EPYC).", "Our DFT code, HSE06 single point (18 atoms, 4×4×4 k-mesh): 22 s on 16 vCPUs (AMD EPYC).", "Our DFT code, r²SCAN single point with band energies (18 atoms, 5×5×5 k-mesh, bands at 4 k-points): 12 s on 4 vCPUs (AMD EPYC).", "Our DFT code, r²SCAN DFPT Γ-point phonons, permittivity and Born charges with their ground state (18 atoms, 4×4×4 k-mesh, further k-points of its own for the field's response): 21 s on 16 vCPUs (AMD EPYC).", "pydefect, finite-size charge corrections, 14 runs: 2 to 4 s each on 4 vCPUs (AMD EPYC), summing to 39 s.", "Its runs, timed or not, include those on the perfect crystal, and the semilocal search for the defect's structures."]}}